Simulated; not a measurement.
{"formula": "Ag2HgSiTeSe3", "space_group": "Cm", "property": "piezoelectric response", "method": {"name": "r²SCAN+rVV10, from the Berry phases and stresses of strained cells, the Born charges and the vibrations at Γ, at 0 K, with the response to a field in r²SCAN", "program": "dft", "known_error": "In our tests of r²SCAN on three crystals like wurtzite, d₃₃ was 2 to 20% from the measured one, and a soft crystal's coefficients, or those whose electrons' and atoms' parts largely cancel, can be much further off."}, "notes": ["The coefficients are the independent ones of one domain, in Voigt's notation, with x along a and y in the plane of a and b. e is for a held strain, and d for a free crystal.", "The values leave out spin–orbit coupling.", "The remaining notes are on the crystal's structure and ground state.", "r²SCAN+rVV10 puts Cu's and Ag's filled d levels too high, so such a compound's gap is typically 0.6 to 1.1 eV too narrow, and can close."], "caution": "Some of these results are doubtful; see the notes after them.", "structure": {"cell": {"a": 8.509, "b": 8.251, "c": 7.282, "beta": 124.3}, "sites": [["Ag", "4b", 0, 0.2202, 0], ["Hg", "2a", 0.4348, 0, 0.4897], ["Si", "2a", 0.9454, 0, 0.4789], ["Te", "2a", 0.3035, 0, 0.7594], ["Se", "2a", 0.828, 0, 0.6915], ["Se", "4b", 0.3619, 0.2784, 0.2511]], "relaxed_in": "r²SCAN+rVV10", "starting_structure": "a calculated one from the Open Quantum Materials Database"}, "values": {"largest_longitudinal_e_C_per_m2": null, "largest_longitudinal_d_pC_per_N": null, "largest_shear_d_pC_per_N": null, "size_of_hydrostatic_d_pC_per_N": null, "largest_longitudinal_g_mV_m_per_N": null, "largest_thickness_coupling_k2_percent": null, "largest_shear_thickness_coupling_k2_percent": null, "largest_clamped_film_e31f_C_per_m2": null, "largest_harvesting_figure_GPa": null, "e_C_per_m2": null, "d_pC_per_N": null}, "ground_state": {"method": "r²SCAN+rVV10", "program": "dft", "energy_above_hull_meV_per_atom": 51, "magnetic_order": "none"}, "notes_on_the_results": {"notes": ["The numbers that follow are only as calculated, and are too unsure to count as results. A small error in the forces would change the coefficients e by more than a quarter, mostly through the vibration at 6 cm⁻¹. That vibration's kinetic energy is 45% Hg, 33% Ag and 12% Se.", "Piezoelectric stress coefficients, with x along a and y in the plane of a and b: e₁₁ = −0.22, e₁₂ = 0.77, e₁₃ = 0.45, e₁₅ = 0.27, e₂₄ = 0.07, e₂₆ = 0.37, e₃₁ = 0.12, e₃₂ = 0.22, e₃₃ = 0.25 and e₃₅ = −0.06 C/m².", "Elastic constants, with the atoms free and no field: C₁₁ = 76.4, C₁₂ = 27.9, C₁₃ = 41.3, C₂₂ = 45.8, C₂₃ = 27.7, C₃₃ = 49.7, C₄₄ = 18.1, C₅₅ = 15.9, C₆₆ = 7.7, C₁₅ = 3.1, C₂₅ = 3.0, C₃₅ = 3.0 and C₄₆ = −0.9 GPa.", "The longitudinal e is largest in size along (x, y, z) = (0.54, 0.78, 0.33), at +0.62 C/m². Of that, +0.20 comes from the electrons with the atoms held, and +0.42 from the atoms' shifts, which follow the vibration at 6 cm⁻¹ (45% Hg, 33% Ag and 12% Se, by kinetic energy).", "The coupling k² of a plate's longitudinal thickness vibration is too unsure to count as a result, since a strain or a vibration is so soft that a small error in its stiffness would change it by more than a quarter. A shear thickness vibration's k² is too unsure to count as a result, since a small error in the forces would change it by more than a quarter.", "In a film that its substrate holds in the plane, the transverse coefficient e₃₁,f, which is the charge on its faces for a stretch in the plane, is up to 0.83 C/m² in size, with the film's normal along (x, y, z) = (−1.00, 0.00, 0.09). With that normal, e₃₁,f is −0.83 C/m² for a stretch along (x, y, z) = (0.00, 1.00, 0.00), against −0.57 for one across that. Of the −0.83, −0.03 comes from the electrons with the atoms held, and −0.80 from the atoms' shifts, to which the vibration at 24 cm⁻¹ (47% Hg, 31% Ag and 12% Se, by kinetic energy) gives −0.57. The harvesting figure e₃₁,f²/ε is up to 4.8 GPa, with the normal along (x, y, z) = (−0.98, 0.00, 0.20), where e₃₁,f is 0.82 C/m² in size.", "The strain coefficients d are too unsure to count one by one, since together they would change by more than a quarter with C₁₁, C₂₂, … C₆₆ each 1 GPa stiffer and the vibrations stiffer by their likely error. Most of that change comes from the vibrations, the lowest of which is at 6 cm⁻¹. So stiffened, the largest longitudinal d would be 15.5 pC/N and the largest shear coefficient would be 25.8 pC/N. A plate's largest voltage coefficient g is less sensitive, and is 112 mV m/N in size, with the field along (x, y, z) = (−0.95, 0.00, 0.31). The hydrostatic coefficient is too unsure to count as a result, since a small error in the forces would change it by more than a quarter.", "Those oversensitive figures came out as follows: the longitudinal k² 2.3%, the shear k² 9.6%, the largest longitudinal d 24.6 pC/N, the largest shear coefficient 49.8 pC/N and the hydrostatic coefficient 15.2 pC/N.", "The lowest vibration at Γ, at 6 cm⁻¹, is too near zero to tell whether the crystal would distort.", "The remaining notes are on the crystal's structure and ground state.", "The crystal's relaxation moved far from the starting structure."]}, "run_times": {"this_property": ["r²SCAN+rVV10 finite-difference Γ-point phonons with their ground state, 2 runs (8 atoms): 3.6 min (180 k-points) and 15 min (800 k-points) on 16 vCPUs (AMD EPYC).", "r²SCAN DFPT permittivity and Born charges with their ground state (8 atoms, 180 k-points, further k-points of its own for the field's response): 2.0 min on 16 vCPUs (AMD EPYC).", "r²SCAN+rVV10 single point with Berry-phase polarisation, 9 runs (8 atoms, 448 k-points): 41 to 98 s each on 16 vCPUs (AMD EPYC), summing to 11 min.", "Together these used 8.3 vCPU-hours."]}}